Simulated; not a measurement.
{"formula": "Na2MnSnSe4", "space_group": "I-4", "property": "band gap", "method": {"name": "HSE06, without phonons or spin–orbit coupling, but for the values that name the coupling", "program": "dft", "known_error": "In our tests on eight chalcogenides of divalent manganese, HSE06 missed the measured gap by 0.3 eV on average, and was about 1 eV too narrow in the one oxide."}, "notes": ["Whether the gap is direct is judged in the zone of the magnetic cell, which is twice as large as the crystal's primitive cell and folds its bands.", "That is with the moments along c, and is only an estimate, since a magnet's band edges may be other states in the two methods.", "The remaining notes are on the crystal's structure and ground state.", "r²SCAN+rVV10 can choose the wrong magnetic order, or give one to a crystal that really has none."], "structure": {"cell": {"a": 6.863, "c": 9.539}, "sites": [["Na", "2a", 0, 0, 0], ["Na", "2c", 0, 0.5, 0.25], ["Mn", "2b", 0, 0, 0.5], ["Sn", "2d", 0, 0.5, 0.75], ["Se", "8g", 0.2059, 0.258, 0.6144]], "relaxed_in": "r²SCAN+rVV10", "starting_structure": "a calculated one from the Open Quantum Materials Database"}, "values": {"band_gap_eV": 2.21, "gap_type": "direct", "least_direct_gap_eV": 2.21, "band_gap_with_spin_orbit_eV": 2.19}, "ground_state": {"method": "r²SCAN+rVV10", "program": "dft", "energy_above_hull_meV_per_atom": 36, "band_gap_eV": 1.56, "band_gap_with_spin_orbit_eV": 1.54, "magnetic_order": "antiferromagnetic"}, "notes_on_the_results": {"notes": ["The gap with spin–orbit coupling is HSE06's, less the 0.02 eV that the coupling takes from the gap in r²SCAN+rVV10 on this structure."]}, "run_times": {"this_property": ["HSE06 single point with band energies (16 atoms, 3×3×3 k-mesh, bands at 6 k-points, spin-polarised): 69 s on 16 vCPUs (Intel Xeon)."]}}